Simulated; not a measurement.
{"formula": "C21H14N2O3", "space_group": "P2_1", "property": "electric field gradients and quadrupole couplings", "method": {"name": "r²SCAN+rVV10", "program": "dft", "known_error": "In our tests on 74 crystals, 83 quadrupole couplings of various elements lay typically 10% from the measured ones, and within 25% four times in five, though small ones can be far off."}, "notes": ["The gradients are for atoms at rest. Vzz is the tensor's principal value of largest size. A coupling is the size of eQVzz/h, for the isotope's tabulated quadrupole moment Q (Stone, IAEA, INDC(NDS)-0833, 2021). A site's number counts its element's sites in the structure's order.", "Our tests had no ²H, and no ¹⁴N in a molecule. Where water or a CH₃, NH₃ or NH₄ group turns, a measured coupling is an average, and can be far smaller.", "The remaining notes are on the crystal's structure and ground state.", "In a crystal of molecules, the gap in r²SCAN+rVV10 was typically 35 to 45% narrower than by G₀W₀ in our tests."], "caution": "Some of these results are doubtful; see the notes after them.", "values": {"sites": {"C1": {"Vzz_1e21_V_per_m2": 2.71, "asymmetry": 0.19}, "C2": {"Vzz_1e21_V_per_m2": -3.01, "asymmetry": 0.41}, "C3": {"Vzz_1e21_V_per_m2": 3.13, "asymmetry": 0.2}, "C4": {"Vzz_1e21_V_per_m2": -3.08, "asymmetry": 0.94}, "C5": {"Vzz_1e21_V_per_m2": 3.0, "asymmetry": 0.06}, "C6": {"Vzz_1e21_V_per_m2": 3.23, "asymmetry": 0.2}, "C7": {"Vzz_1e21_V_per_m2": 1.76, "asymmetry": 0.62}, "C8": {"Vzz_1e21_V_per_m2": 3.03, "asymmetry": 0.08}, "C9": {"Vzz_1e21_V_per_m2": 2.91, "asymmetry": 0.15}, "C10": {"Vzz_1e21_V_per_m2": 3.1, "asymmetry": 0.05}, "C11": {"Vzz_1e21_V_per_m2": -2.84, "asymmetry": 0.39}, "C12": {"Vzz_1e21_V_per_m2": 2.63, "asymmetry": 0.96}, "C13": {"Vzz_1e21_V_per_m2": 1.6, "asymmetry": 0.84}, "C14": {"Vzz_1e21_V_per_m2": 3.65, "asymmetry": 0.05}, "C15": {"Vzz_1e21_V_per_m2": 2.24, "asymmetry": 0.05}, "C16": {"Vzz_1e21_V_per_m2": 2.88, "asymmetry": 0.25}, "C17": {"Vzz_1e21_V_per_m2": 2.11, "asymmetry": 0.31}, "C18": {"Vzz_1e21_V_per_m2": -5.19, "asymmetry": 0.93}, "C19": {"Vzz_1e21_V_per_m2": 1.89, "asymmetry": 0.3}, "C20": {"Vzz_1e21_V_per_m2": -3.39, "asymmetry": 0.46}, "C21": {"Vzz_1e21_V_per_m2": -3.48, "asymmetry": 0.44}, "H1": {"Vzz_1e21_V_per_m2": 2.84, "asymmetry": 0.04, "isotope": "2H", "quadrupole_coupling_size_MHz": 0.196, "highest_NQR_line_MHz": 0.149}, "H2": {"Vzz_1e21_V_per_m2": 2.73, "asymmetry": 0.06, "isotope": "2H", "quadrupole_coupling_size_MHz": 0.188, "highest_NQR_line_MHz": 0.144}, "H3": {"Vzz_1e21_V_per_m2": 2.85, "asymmetry": 0.06, "isotope": "2H", "quadrupole_coupling_size_MHz": 0.197, "highest_NQR_line_MHz": 0.151}, "H4": {"Vzz_1e21_V_per_m2": 2.87, "asymmetry": 0.06, "isotope": "2H", "quadrupole_coupling_size_MHz": 0.198, "highest_NQR_line_MHz": 0.152}, "H5": {"Vzz_1e21_V_per_m2": 2.82, "asymmetry": 0.06, "isotope": "2H", "quadrupole_coupling_size_MHz": 0.195, "highest_NQR_line_MHz": 0.149}, "H6": {"Vzz_1e21_V_per_m2": 2.87, "asymmetry": 0.05, "isotope": "2H", "quadrupole_coupling_size_MHz": 0.198, "highest_NQR_line_MHz": 0.151}, "H7": {"Vzz_1e21_V_per_m2": 2.89, "asymmetry": 0.05, "isotope": "2H", "quadrupole_coupling_size_MHz": 0.2, "highest_NQR_line_MHz": 0.153}, "H8": {"Vzz_1e21_V_per_m2": 2.9, "asymmetry": 0.08, "isotope": "2H", "quadrupole_coupling_size_MHz": 0.201, "highest_NQR_line_MHz": 0.155}, "H9": {"Vzz_1e21_V_per_m2": 2.46, "asymmetry": 0.05, "isotope": "2H", "quadrupole_coupling_size_MHz": 0.17, "highest_NQR_line_MHz": 0.129}, "H10": {"Vzz_1e21_V_per_m2": 2.9, "asymmetry": 0.06, "isotope": "2H", "quadrupole_coupling_size_MHz": 0.201, "highest_NQR_line_MHz": 0.154}, "H11": {"Vzz_1e21_V_per_m2": 2.87, "asymmetry": 0.06, "isotope": "2H", "quadrupole_coupling_size_MHz": 0.198, "highest_NQR_line_MHz": 0.152}, "H12": {"Vzz_1e21_V_per_m2": 2.66, "asymmetry": 0.06, "isotope": "2H", "quadrupole_coupling_size_MHz": 0.184, "highest_NQR_line_MHz": 0.141}, "H13": {"Vzz_1e21_V_per_m2": 2.82, "asymmetry": 0.07, "isotope": "2H", "quadrupole_coupling_size_MHz": 0.195, "highest_NQR_line_MHz": 0.15}, "H14": {"Vzz_1e21_V_per_m2": 2.91, "asymmetry": 0.06, "isotope": "2H", "quadrupole_coupling_size_MHz": 0.201, "highest_NQR_line_MHz": 0.154}, "O1": {"Vzz_1e21_V_per_m2": -14.6, "asymmetry": 0.27, "isotope": "17O", "quadrupole_coupling_size_MHz": 9.01, "highest_NQR_line_MHz": 2.67}, "O2": {"Vzz_1e21_V_per_m2": 16.5, "asymmetry": 0.94, "isotope": "17O", "quadrupole_coupling_size_MHz": 10.2, "highest_NQR_line_MHz": 2.72}, "O3": {"Vzz_1e21_V_per_m2": 17.0, "asymmetry": 0.95, "isotope": "17O", "quadrupole_coupling_size_MHz": 10.5, "highest_NQR_line_MHz": 2.8}, "N1": {"Vzz_1e21_V_per_m2": -6.96, "asymmetry": 0.14, "Vzz_axis": "at 86° to its shortest bond (to C)", "isotope": "14N", "quadrupole_coupling_size_MHz": 3.44, "highest_NQR_line_MHz": 2.7}, "N2": {"Vzz_1e21_V_per_m2": -8.38, "asymmetry": 0.07, "Vzz_axis": "at 59° to its shortest bond (to C)", "isotope": "14N", "quadrupole_coupling_size_MHz": 4.14, "highest_NQR_line_MHz": 3.17}}}, "structure": {"cell": {"a": 8.784, "b": 5.861, "c": 15.215, "beta": 95.23}, "sites": [["C", "2a", 0.0027, -0.026, 0.3742], ["C", "2a", 0.017, 0.6236, 0.6967], ["C", "2a", 0.059, 0.3313, 0.3045], ["C", "2a", 0.0566, 0.3849, 0.8258], ["C", "2a", 0.1004, 0.0344, 0.4476], ["C", "2a", 0.1101, 0.1602, 0.963], ["C", "2a", 0.143, 0.3462, 0.9101], ["C", "2a", 0.1547, 0.392, 0.3786], ["C", "2a", 0.1764, 0.2431, 0.4498], ["C", "2a", 0.1952, 0.1264, 0.043], ["C", "2a", 0.2382, 0.6926, 0.8061], ["C", "2a", 0.2608, 0.5, 0.9383], ["C", "2a", 0.3065, 0.8579, 0.748], ["C", "2a", 0.3097, 0.2828, 0.0723], ["C", "2a", 0.3215, 0.8157, 0.6589], ["C", "2a", 0.3412, 0.4687, 0.0214], ["C", "2a", 0.3763, 0.0507, 0.7899], ["C", "2a", 0.3827, 0.9493, 0.3073], ["C", "2a", 0.4061, 0.9609, 0.6086], ["C", "2a", 0.457, 0.1926, 0.7396], ["C", "2a", 0.4717, 0.1494, 0.6509], ["H", "2a", 0.0197, 0.0431, 0.9395], ["H", "2a", 0.0442, 0.4454, 0.2483], ["H", "2a", 0.0566, 0.3114, 0.6286], ["H", "2a", 0.1162, 0.9185, 0.5032], ["H", "2a", 0.1759, -0.0225, 0.0827], ["H", "2a", 0.213, 0.5551, 0.3802], ["H", "2a", 0.2526, 0.2895, 0.5071], ["H", "2a", 0.2722, 0.6631, 0.6279], ["H", "2a", 0.2636, 0.8996, 0.2907], ["H", "2a", 0.3669, 0.0799, 0.8592], ["H", "2a", 0.3776, 0.2537, 0.1344], ["H", "2a", 0.3965, 0.1302, 0.3217], ["H", "2a", 0.42, 0.9249, 0.54], ["H", "2a", 0.4309, 0.5893, 0.0419], ["O", "2a", 0.0597, 0.7808, 0.201], ["O", "2a", 0.4455, 0.8193, 0.3832], ["O", "2a", 0.4702, 0.8905, 0.2357], ["N", "2a", 0.1128, 0.5611, 0.7747], ["N", "2a", 0.3054, 0.6713, 0.8851]], "relaxed_in": "r²SCAN+rVV10", "starting_structure": "a measured one from the Crystallography Open Database"}, "ground_state": {"method": "r²SCAN+rVV10", "program": "dft", "energy_above_hull_meV_per_atom": 241, "magnetic_order": "none"}, "notes_on_the_results": {"notes": ["By Löwdin's projections, N1's p orbital along the axis of Vzz holds 1.53 electrons, and the two across it 1.19 each on average; N2's p orbital along the axis of Vzz holds 1.60 electrons, and the two across it 1.17 each on average. These counts move charge from anions to cations, so they compare only between sites with like neighbours, and to about 0.03 electron. In our tests such counts followed large changes of a gradient, but not always those of about 10%.", "Where the asymmetry is near 1, Vzz's sign and axis say little.", "The remaining notes are on the crystal's structure and ground state.", "Its volume ends 6% smaller than in the measured structure from which it began. The calculation leaves out thermal and zero-point expansion."]}, "run_times": {"this_property": ["r²SCAN+rVV10 single point with electric field gradients (80 atoms, 60 k-points): 46 s on 16 vCPUs (Intel Xeon).", "r²SCAN+rVV10 single point (80 atoms, 60 k-points): 48 s on 16 vCPUs (AMD EPYC).", "Together these used 25 vCPU-minutes."]}}